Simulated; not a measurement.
{"fragment": "CHCHCHC(CH)CHC", "formula": "C7H5", "face": "Rh(111)", "about": "Part of a network of reactions for the thermal atomic layer deposition of Rh on itself. The slab was cut from the crystal at rev-vdW-DF2's lattice (a = 3.811 Å), and is 6.6 Å thick, with its lowest 50% of atoms held. In rev-vdW-DF2's tests of this slab with Cl, CO and an adatom, a finer k-mesh than the energies' moved an energy of adsorption by up to 0.01 eV (0.6%), a wider cell (where the site was the same) by 0.04 eV (2.1%), and more held layers by 0.06 eV (3.0%), where the percentages are of those energies' mean size. The clean slab has no moment in rev-vdW-DF2, but r²SCAN+rVV10 has a magnetic state that is 3 meV an atom lower, which isn't used.", "method": "Plane-wave PAW DFT. rev-vdW-DF2 made the structures and vibrations, from starts that learned potentials proposed, and r²SCAN+rVV10, optB88-vdW and RPBE are single points on those structures. optB88-vdW is close kin to rev-vdW-DF2, so their agreement shows little, and RPBE has no dispersion, so it binds large fragments too weakly. A star marks what is adsorbed. Each fragment is alone in its cell on a clean face, where a film that grows is crowded and rough. Energies are electronic, with no zero-point energy unless they say so. The slab is Rh64, with its lowest 32 atoms held, in a cell of 1.01 nm² by 22.5 Å, with a dipole correction. Its k-mesh is 2×2 shifted for structures and 3×3 shifted for energies, which are extrapolated from a Gaussian smearing of 0.2 eV. Each energy had a search for lower electronic states. rev-vdW-DF2's also tested for a magnet, and the other methods have spin only where it found one. Free molecules and solids were relaxed in rev-vdW-DF2 too, in cells and meshes of their own, and each method has one cutoff for them and the slab. Atoms count as bonded within 1.22 times the sum of their covalent radii plus 0.1 Å, and hollows of different stacking aren't told apart. Wavenumbers are with the slab held still, so by the reduced mass the stretch of a bond to one of its atoms is too low, by up to about half where that atom is much the lighter.", "search": "The learned potential PET-MAD relaxed 112 starts, which were made by docking it at random sites. It then tried 96 changes to the lowest. Another learned potential relaxed 144 more starts. DFT relaxed 3 of the proposed structures.", "known_errors": ["Against 9 binding energies of H, O and small molecules on Ru, Rh and Ir, derived from measurements, the mean absolute error was 0.33 eV (29% of the mean size) in rev-vdW-DF2, 0.49 (43%) in r²SCAN+rVV10, 0.33 (29%) in optB88-vdW and 0.29 (25%) in RPBE. In rev-vdW-DF2, all of them were too strong. RPBE's error is mostly that of NH₃ and two alkanes, which it binds too weakly or not at all. In rev-vdW-DF2, 7 differences between them of over 0.2 eV (0.61 on average) were 25% off, and 100% had the right sign. So rev-vdW-DF2 missed our pass mark (0.2 eV and 25%, with differences under 50% off and 85% right in sign). Trends between faces are barely tested. No measured case had a halogen, a precursor or a large ligand, or was on Mo or a compound.", "A random 75 early fragments were searched again, about three times as hard and from another seed. In rev-vdW-DF2 that found a state over 0.1 eV lower (3% of a mean formation energy) in 6 of them, by at most 0.8 eV. The larger ones among them had had about 50 to 65 starts on PET-MAD, where later ones have 112."], "first_starts_that_became_something_else_on_PET-MAD": {"cyclo[C(CH)CHCCHCHCH]*": 9, "cyclo[C(CHC)CHCHCHCH]*": 5, "CHCCHC(CH)CHC* + H*": 3, "cyclo[C(CH)CH(C)CHCHCH]*": 2, "others": 9}, "formation_energy_eV": {"reaction": "7 CH4(g) → CHCHCHC(CH)CHC* + 11.5 H2(g)", "rev-vdW-DF2": 6.6, "r²SCAN+rVV10": 7.23, "optB88-vdW": 6.88, "RPBE": 9.37, "range": "2.77 eV, 37% of their mean size (0.63 eV without RPBE)", "signs": "agree"}, "in_rev-vdW-DF2": {"bonded": "C to 3 Rh (×2); C to 1 Rh (×4); C to 2 Rh", "bonds_to_the_slab_Å": {"C1–Rh(s)": [1.96, 2.02, 2.02], "C2–Rh(s)": [2.27], "C4–Rh(s)": [2.18], "C5–Rh(s)": [2.02, 2.03], "C7–Rh(s)": [2.19], "C9–Rh(s)": [2.21], "C11–Rh(s)": [2.03, 2.1, 2.46]}, "own_bonds_Å": {"C1–C2": 1.43, "C2–C4": 1.49, "C4–C5": 1.48, "C4–C7": 1.43, "C7–C9": 1.47, "C9–C11": 1.44}, "bader_charge_e": -0.73, "bader_charges_e": {"C1": -0.34, "C2": -0.06, "C4": -0.06, "C5": -0.19, "C7": -0.06, "C9": -0.06, "C11": -0.25}, "work_function_eV": {"clean": 5.43, "with_it": 4.47}, "d_band_centre_of_the_bonded_atoms_when_clean_eV": -1.77, "largest_move_of_a_slab_atom_Å": 0.25, "wavenumbers_cm-1": "162 213 290 336 355 379 399 442 495 502 518 542 583 615 688 724 742 775 812 833 872 937 1059 1066 1095 1129 1161 1230 1291 1340 1384 2845 2959 3016 3049 3053", "poses_and_their_eV_above_it_on_the_structures_mesh": [["C to 3 Rh (×2); C to 1 Rh (×4); C to 2 Rh", 0.0], ["C to 3 Rh (×2); C to 1 Rh (×4); C to 2 Rh", 0.04], ["C to 3 Rh; C to 1 Rh (×4); C to 2 Rh (×2)", 0.38]], "structure_Å": "C1 0.00 0.00 1.28; C2 -0.46 -1.06 2.11; H3 -1.22 -0.98 2.89; C4 0.45 -2.24 2.01; C5 1.84 -1.85 1.65; H6 2.46 -1.42 2.45; C7 0.10 -3.61 2.21; H8 -0.87 -3.85 2.67; C9 1.11 -4.68 2.20; H10 0.93 -5.51 2.89; C11 2.42 -4.50 1.64; H12 3.26 -4.97 2.19; Rh(s) -1.41 -0.79 0.07; Rh(s) 1.43 -0.70 0.04; Rh(s) -0.03 1.60 0.15; Rh(s) -0.10 -3.11 0.09; Rh(s) 2.71 -3.05 0.25; Rh(s) 1.30 -5.44 0.14; Rh(s) 4.04 -5.41 0.03"}, "run_times": ["a search for a fragment's poses with the learned potential PET-MAD (76 atoms): 555 s on 16 vCPUs (AMD EPYC).", "relaxations with a learned potential, and not DFT (76 atoms): 21 s on one shared H100.", "rev-vdW-DF2 relaxation of a slab, 4 runs (64 to 76 atoms): 27 to 181 s each on 16 vCPUs (AMD EPYC, Intel Xeon).", "rev-vdW-DF2 single point on a slab, with a search for lower electronic states, 3 runs (64 to 76 atoms): 21 to 1,449 s each on 16 vCPUs (AMD EPYC, Intel Xeon).", "r²SCAN+rVV10 single point on a slab, with a search for lower electronic states, 2 runs (64 to 76 atoms): 103 to 141 s each on 16 vCPUs (AMD EPYC).", "optB88-vdW single point on a slab, with a search for lower electronic states, 2 runs (64 to 76 atoms): 43 to 87 s each on 16 vCPUs (AMD EPYC).", "RPBE single point on a slab, with a search for lower electronic states, 2 runs (64 to 76 atoms): 26 to 88 s each on 16 vCPUs (AMD EPYC, Intel Xeon).", "rev-vdW-DF2 force constants of an adsorbate by finite differences in the DFT code, 2 runs (76 atoms): 475 to 511 s each on 16 vCPUs (AMD EPYC)."]}